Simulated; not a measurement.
{"step": "RhCl(CO)2* → Rh(CO)2* + Cl*", "covered_by": "Si*, 20 in the cell, or 12.6 a nm²", "face": "MnP-type RhSi(011)", "about": "Part of a network of reactions for the thermal atomic layer deposition of RhSi on itself. The slab was cut from the crystal at rev-vdW-DF2's lattice (a = 5.570, b = 3.107, c = 6.393 Å), and is 7.0 Å thick, with its lowest 50% of atoms held and Si outermost. In rev-vdW-DF2 it had the lowest surface energy of 38 endings of 9 low-index faces that aren't polar, each in its smallest cell, at chemical potentials midway between those of the film's equilibria with its two neighbouring solids. In rev-vdW-DF2's tests of this slab with Cl, CO and an adatom, a finer k-mesh than the energies' moved an energy of adsorption by up to 0.02 eV (1.2%), and more held layers by 0.05 eV (3.8%), where the percentages are of those energies' mean size. The film is taken to be this form of the crystal, though it may grow in another, or be amorphous.", "method": "Plane-wave PAW DFT in our DFT code. rev-vdW-DF2 made the structures and vibrations, from starts that learned potentials proposed, and r²SCAN+rVV10, optB88-vdW and RPBE are single points on those structures. optB88-vdW is close kin to rev-vdW-DF2, so their agreement shows little. RPBE has no dispersion, so it binds large fragments too weakly, to the slab and to each other. A star marks what is adsorbed. Energies are electronic, with no zero-point energy unless they say so. PET-MAD ran with D3 dispersion. The slab is Rh48Si48, with its lowest 48 atoms held, in a cell of 1.58 nm² by 25 Å, with a dipole correction. Its k-mesh is 2×2 shifted for structures and 2×2 shifted for energies, which are extrapolated from a Gaussian smearing of 0.2 eV. Each energy had a search for lower electronic states. rev-vdW-DF2's also tested for a magnet, and the other methods have spin only where it found one. In a bond or a structure the slab's atoms are marked (s) and the layer's (l), and z is from the slab's highest atom under the layer alone. Atoms count as bonded within 1.22 times the sum of their covalent radii plus 0.1 Å, and hollows of different stacking aren't told apart. Wavenumbers are with the slab held still, so by the reduced mass the stretch of a bond to one of its atoms is too low, by up to about half where that atom is much the lighter. The layer is held still too, so the stretch of a heavy atom's bond to one of its light atoms can be several times too low. The layer serves as the surface. Its atoms stay near their places in the lowest arrangement found in which all touch the slab, and none of the slab's moves by over about 1.8 Å. Each energy is taken against that layer alone. Whatever the equation names is added to the whole layer. Whether such a layer would form, or last at a process's temperature, isn't tested here. Each reactant and product is at its lowest found, in a cell of its own with the whole layer.", "the_layer_alone_in_rev-vdW-DF2": {"copies_by_their_bonds": {"Si to 2 Rh and 1 Si": 8, "Si to 1 Rh and 1 Si": 7, "Si to 1 Si": 3, "Si to 2 Rh": 1, "Si to 1 Rh and 2 Si": 1}, "contacts_of_bonding_length_between_copies": {"Si–Si": 27}}, "search": "The learned potential PET-MAD began 18 scans and 40 guesses with the bonds half made, and refined the lowest. DFT tried 3 of its lowest paths, and a lower one may exist. Moves between sites are taken to be faster than the step.", "known_errors": ["Against 15 barriers of small molecules on Ru, Rh, Ir and NiAl, derived from measurements (three are those of functionals that match molecular beams, one of them RPBE), the mean absolute error was 0.41 eV (46% of the mean size) in rev-vdW-DF2, 0.50 (55%) in r²SCAN+rVV10, 0.35 (39%) in optB88-vdW and 0.16 (18%) in RPBE. On average rev-vdW-DF2 put the 7 from the gas 0.56 eV (77%) too low, the 5 splittings on the surface 0.29 eV (31%) too low and the 3 recombinations 0.28 eV (22%) too high. In rev-vdW-DF2, 29 differences between them of over 0.2 eV (0.87 on average) were 58% off, and 86% had the right sign. So rev-vdW-DF2 missed our pass mark (0.2 eV and 25%, with differences under 50% off and 85% right in sign). RPBE met it. Trends between faces are barely tested. No measured case had a halogen, a precursor or a large ligand, or was on Mo or a silicide.", "In all 26 whole reactions that were checked against tabulated enthalpies (of metal halides, carbonyls and RuO₄), all four methods put the way from the gaseous precursor to the film too far uphill, by a mean 1.6 to 1.9 eV a molecule (47% to 57% of the mean size). Their spread doesn't show this error, and how it's shared among the steps is unknown.", "That check is of clean faces. Among spectators only two values were checked, water's binding among O on Ru and CO's barrier to burning among O on Rh (with 0.44 of a layer, against the measured 0.5), and the mean absolute error was 0.18 eV (20% of the mean size) in rev-vdW-DF2, 0.33 (37%) in r²SCAN+rVV10, 0.18 (21%) in optB88-vdW and 0.27 (30%) in RPBE. These are too few for a pass.", "A lower arrangement may exist. A fragment that is no step's reactant has seldom had such a start.", "Of 161 random states and tops on covered faces, a search twice as long from another seed found one lower by over 0.1 eV for 29 (18%), by 1.12 eV at most, and only a higher one for 25. It found one for 1 of the 2 that had none.", "In 14 random cases with no spin in the narrower cells, VASP's r²SCAN+rVV10 gave the saddles' heights over their two ends within 0.008 eV of this program's on average (1.0% of their mean size), and 0.04 eV at worst."], "outcome": "The top is a saddle that was converged on DFT's forces, with a negative curvature along its mode. DFT relaxations from its two sides gave the structures before and after it. Those could stop at 0.05 eV/Å, so either may be a shelf and no true minimum. The saddle's mode hardly changes the reacting Rh–Cl distance, so it's mainly another motion, such as a turn, a slide or an approach to the slab.", "top_above_the_reactants_eV": {"covered": {"rev-vdW-DF2": 0.17, "r²SCAN+rVV10": 0.44, "optB88-vdW": 0.06, "RPBE": 0.13, "range": "0.38 eV, 190% of their mean size (0.38 eV without RPBE)"}, "clean": {"rev-vdW-DF2": 0.17, "r²SCAN+rVV10": 0.21, "optB88-vdW": 0.09, "RPBE": 0.06}}, "top_above_the_free_molecule_eV": {"covered": {"rev-vdW-DF2": -2.91, "r²SCAN+rVV10": -3.11, "optB88-vdW": -2.99, "RPBE": -1.64, "range": "1.47 eV, 55% of their mean size (0.20 eV without RPBE)", "signs": "agree"}, "clean": {"rev-vdW-DF2": -3.36, "r²SCAN+rVV10": -3.62, "optB88-vdW": -3.36, "RPBE": -1.94}}, "rise_of_the_top_from_the_clean_face_eV": {"rev-vdW-DF2": 0.44, "r²SCAN+rVV10": 0.51, "optB88-vdW": 0.37, "RPBE": 0.3, "range": "0.21 eV, 52% of their mean size (0.14 eV without RPBE)", "signs": "agree"}, "rates": {"about": "By transition-state theory, at kT/h over the highest in free energy of the top and the two sides, with no tunnelling, diffusion or count of equivalent paths. Where two fragments meet, a constant is per site, and is to be multiplied by both coverages. The adsorbate's atoms vibrate harmonically on a rigid slab, with imaginary modes and those under 50 cm⁻¹ raised to that, which understates the entropy of what is loosely bound. They leave out the layer's own vibrations and the entropy of its arrangements. The products apart have no energy here, so no rise to them is counted.", "°C": [200, 300, 400], "forward": {"rev-vdW-DF2_zero_point_change_to_the_top_eV": 0.0, "rev-vdW-DF2_prefactor_over_the_top_at_300_°C_per_s": "3.3e+12", "log10_rate_constant_per_s": {"rev-vdW-DF2": [10.8, 11.1, 11.3], "r²SCAN+rVV10": [7.9, 8.7, 9.3], "optB88-vdW": [11.9, 12.0, 12.1], "RPBE": [11.2, 11.4, 11.6], "range": [4.0, 3.3, 2.8], "range_without_RPBE": [4.0, 3.3, 2.8]}}, "from_the_gas": {"about": "Of an ideal gas that is trapped at every collision, and then either leaves or takes this step, on 15 sites a nm².", "collisions_per_site_and_s_at_10_Pa": [5800.0, 5300.0, 4900.0], "log10_chance_per_collision": {"rev-vdW-DF2": [0.0, 0.0, 0.0], "r²SCAN+rVV10": [0.0, 0.0, 0.0], "optB88-vdW": [0.0, 0.0, 0.0], "RPBE": [0.0, 0.0, 0.0], "range": [0.0, 0.0, 0.0], "range_without_RPBE": [0.0, 0.0, 0.0]}}}, "in_rev-vdW-DF2": {"apart": {"RhCl(CO)2*": "Rh to 3 Si; Cl to 1 Si", "Cl*": "Cl to 1 Si"}, "along_the_path": {"before": {"eV_against_the_top_on_the_structures_mesh": -0.04, "parting_Rh1–Cl6_Å": 2.5, "bonded": "Rh to 3 Si"}, "top": {"eV_against_the_top_on_the_structures_mesh": 0.0, "parting_Rh1–Cl6_Å": 2.53, "bonded": "Rh to 3 Si"}, "after": {"eV_against_the_top_on_the_structures_mesh": -0.35, "parting_Rh1–Cl6_Å": 3.93, "bonded": "Rh to 3 Si; Cl to 1 Si"}}, "at_the_top": {"bonds_to_the_slab_Å": {"Rh1–Si(l)": [2.41, 2.42, 2.45]}, "own_bonds_Å": {"Rh1–C2": 1.93, "C2–O3": 1.15, "Rh1–C4": 1.97, "C4–O5": 1.15, "Rh1–Cl6": 2.53}, "bader_charge_e": -0.82, "bader_charges_e": {"Rh1": -0.06, "C2": 0.99, "O3": -1.11, "C4": 1.01, "O5": -1.11, "Cl6": -0.54}, "work_function_eV": {"the_layer_alone": 4.66, "with_it": 4.97}, "wavenumbers_cm-1": "40 51 53 63 75 81 115 130 167 227 345 347 379 403 425 431 2009 2038", "structure_Å": "Rh1 0.00 0.00 2.87; C2 0.58 -1.47 3.98; O3 0.95 -2.39 4.56; C4 -1.68 0.49 3.78; O5 -2.57 0.81 4.42; Cl6 1.10 2.00 3.97; Si(l) -1.05 -1.25 1.10; Si(l) 0.07 1.50 0.93; Si(l) 2.08 -0.20 1.65"}}, "doubts": ["Some of these results are doubtful; see the notes after them."], "notes_on_the_results": {"doubts": ["RhCl(CO)2* moves an atom of the slab or the layer by 1.34 Å, so it doesn't simply lie on the face as that was cut.", "In rev-vdW-DF2 1 of 5 starts of RhCl(CO)2* didn't stay as they were. The lowest of those became Rh(CO)2* + Cl*, 0.06 eV above the given state, which may be short-lived.", "On PET-MAD 23 of 112 starts of RhCl(CO)2* broke up, so it may split as it lands. Its state is only the lowest that stayed whole.", "On PET-MAD 30 of 112 starts of RhCl(CO)2* on the clean face broke up, so it may split as it lands. Its state is only the lowest that stayed whole.", "Cl* moves an atom of the slab or the layer by 0.78 Å, so it doesn't simply lie on the face as that was cut.", "On a rigid slab the saddle has no imaginary mode, so its lowest one is left out of the rates."]}, "run_times": ["a search for a fragment's layers with the learned potential PET-MAD (132 atoms): 6,828 s on 16 vCPUs (AMD EPYC).", "anneals by molecular dynamics, and relaxations with a learned potential, and not DFT (116 atoms): 104 s on one shared H100.", "relaxations with a learned potential, and not DFT (116 atoms): 1 s on one shared H100.", "rev-vdW-DF2 relaxation of a slab in our DFT code, 5 runs (116 atoms): 104 to 206 s each on 16 vCPUs (AMD EPYC, Intel Xeon).", "rev-vdW-DF2 single point on a slab in our DFT code, with a search for lower electronic states, 4 runs (116 to 122 atoms): 42 to 351 s each on 16 vCPUs (AMD EPYC, Intel Xeon).", "a search for a fragment's poses with the learned potential PET-MAD (122 atoms): 1,352 s on 16 vCPUs (AMD EPYC).", "a search for a step's saddles with the learned potential PET-MAD (122 atoms): 1,460 s on 16 vCPUs (Intel Xeon).", "rev-vdW-DF2 search for a saddle and its ends in our DFT code, with the learned potential PET-MAD choosing the steps (122 atoms): 1,553 s on 16 vCPUs (AMD EPYC).", "r²SCAN+rVV10 single point on a slab in our DFT code, with a search for lower electronic states, 2 runs (116 to 122 atoms): 228 to 243 s each on 16 vCPUs (AMD EPYC).", "optB88-vdW single point on a slab in our DFT code, with a search for lower electronic states, 2 runs (116 to 122 atoms): 49 to 59 s each on 16 vCPUs (AMD EPYC, Intel Xeon).", "RPBE single point on a slab in our DFT code, with a search for lower electronic states, 2 runs (116 to 122 atoms): 36 to 61 s each on 16 vCPUs (AMD EPYC, Intel Xeon).", "rev-vdW-DF2 force constants of an adsorbate by finite differences in our DFT code (122 atoms): 979 s on 16 vCPUs (AMD EPYC)."]}